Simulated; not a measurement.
{"formula": "VIrAl2", "space_group": "P4/mmm", "property": "electric field gradients and quadrupole couplings", "method": {"name": "r²SCAN", "program": "dft", "known_error": "These runs use the DFT code's usual PAW data, as the ground state did."}, "notes": ["The gradients are for atoms at rest. Vzz is the tensor's principal value of largest size. A coupling is the size of eQVzz/h, for the isotope's tabulated quadrupole moment Q (Stone, IAEA, INDC(NDS)-0833, 2021).", "Spin–orbit coupling is left out, which can move the gradients at and beside Ir. In our tests it moved some heavy elements' by next to nothing, and Bi's in Bi₂Se₃ by over half.", "The gradients are those of the magnetic state, whose order, uneven filling of the orbitals or slight distortion can give a site a gradient or an asymmetry that the structure's symmetry forbids. Where it makes a site's atoms differ, the largest is given. An NQR line leaves out the hyperfine field of that order, which would split it."], "caution": "Some of these results are doubtful; see the notes after them.", "structure": {"cell": {"a": 2.948, "c": 6.512}, "sites": [["V", "1a", 0, 0, 0], ["Ir", "1b", 0, 0, 0.5], ["Al", "2h", 0.5, 0.5, 0.2669]], "relaxed_in": "r²SCAN", "starting_structure": "a calculated one from the Alexandria database"}, "values": {"sites": {"V": {"Vzz_1e21_V_per_m2": 2.58, "asymmetry": 0.0, "isotope": "51V", "quadrupole_coupling_size_MHz": 3.24, "highest_NQR_line_MHz": 0.695}, "Ir": {"Vzz_1e21_V_per_m2": 3.18, "asymmetry": 0.0, "Vzz_axis": "along c", "isotope": "191Ir", "quadrupole_coupling_size_MHz": 62.7, "highest_NQR_line_MHz": 31.4}, "Al": {"Vzz_1e21_V_per_m2": -0.56, "asymmetry": 0.0, "isotope": "27Al", "quadrupole_coupling_size_MHz": 1.98, "highest_NQR_line_MHz": 0.594}}}, "ground_state": {"method": "r²SCAN", "program": "dft", "energy_above_hull_meV_per_atom": 119, "magnetic_order": "antiferromagnetic"}, "notes_on_the_results": {"notes": ["By Löwdin's projections in the DFT code, Ir's d orbitals hold 8.20 electrons, and dxy + dx²−y² − (dxz + dyz)/2 − dz² is −0.07, with z along the axis of Vzz. These counts move charge from anions to cations, so they compare only between sites with like neighbours, and to about 0.03 electron. A positive imbalance makes Vzz more positive, but uneven p orbitals, which aren't counted, often outweigh it.", "The gradient at Ir is less sure than the known error says.", "At V and Al, a coarser mesh of k-points may change the gradient by up to a quarter, or by 0.04 × 10²¹ V/m² where it is small.", "The remaining notes are on the crystal's structure and ground state.", "Only some starts reach its moments, and DFT often gives such a metal moments that the real one lacks, so this one's may not be real."]}, "run_times": {"this_property": ["r²SCAN single point with electric field gradients (8 atoms, 4,000 k-points, spin-polarised): 3.1 min on 4 vCPUs (Intel Xeon).", "r²SCAN single point with electric field gradients on a coarser k-mesh as a check (8 atoms, 1,728 k-points, spin-polarised): 2.8 min on 4 vCPUs (Intel Xeon).", "r²SCAN single point (8 atoms, 800 k-points, spin-polarised): 53 s on 4 vCPUs (Intel Xeon).", "Together these used 27 vCPU-minutes."]}}